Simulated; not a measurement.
{"formula": "ScAuAl2", "space_group": "P4/mmm", "property": "orbital make-up of the electronic states", "method": {"name": "r²SCAN, with Löwdin's projections of the states", "program": "our DFT code", "known_error": "In our tests on 61 crystals, our DFT code and VASP agreed within 0.05 eV on a centre and 1 point on a share nine times in ten, but another choice of orbitals often changes a share by 10 to 60% of itself, and typically moves a centre by 0.1 eV, or by 0.3 for an early metal's d and 0.7 for a metal's p."}, "notes": ["Our DFT code projects the states on free atoms' orbitals, made orthogonal by Löwdin's method, and our own script averages over energy, so counts and shares are approximate.", "A shell's centre is the mean energy of the middle 80% of its filled states, over all its element's atoms, and its marks are the means around their 10% and 90% points. Its count includes its share of the bonds, so a formally empty shell has one too.", "Energies are from the Fermi level, and states are counted down to −12 eV, or −17 for Sc 3d and Al 3p. A shell may have gaps between its marks, so its centre is a mean and needn't be a level. Weight in a distant band can pull a mark far out, and the centre too.", "Densities of states are of both spins, and are converged to about 5%, except beside narrow peaks and in dips. Those at the Fermi level are averaged over about 0.1 eV, so beside a steep edge they take in its tail.", "The rest of the states lies in shells that aren't named, such as most elements' outer s, or in no orbital, as between the atoms. Most metals' empty p shells aren't projected on, so their neighbours' counts and shares take in part of that weight.", "The d shell of Sc is wide enough to take in part of the neighbours' states, so its weight in the filled states and at the Fermi level can be too high.", "These states are calculated without spin–orbit coupling, which would split Au 5d."], "structure": {"cell": {"a": 4.108, "c": 4.079}, "sites": [["Sc", "1a", 0, 0, 0], ["Au", "1c", 0.5, 0.5, 0], ["Al", "2e", 0, 0.5, 0.5]], "relaxed_in": "r²SCAN", "starting_structure": "a calculated one from the Alexandria database"}, "values": {"filled_shells": {"Sc 3d": {"electrons_per_atom": 2.1, "centre_eV": -1.99, "lower_mark_eV": -6.0, "upper_mark_eV": -0.3}, "Au 5d": {"electrons_per_atom": 9.5, "centre_eV": -5.38, "lower_mark_eV": -6.3, "upper_mark_eV": -3.7}, "Al 3p": {"electrons_per_atom": 2.3, "centre_eV": -3.38, "lower_mark_eV": -7.3, "upper_mark_eV": -0.6}}, "states_at_the_fermi_level_per_eV_per_atom": 0.34, "mean_states_per_eV_per_atom_in_ranges_from_the_fermi_level": {"−1.5 to 0 eV": 0.52, "−0.3 to 0 eV": 0.39, "0 to 0.3 eV": 0.34, "0 to 1.5 eV": 0.37}, "shares_at_the_fermi_level_percent": {"Sc 3d": 46, "Al 3p": 31, "Au 5d": 8, "the rest": 15}, "states_at_the_fermi_level_per_eV_per_atom_of_its_element": {"Sc 3d": 0.62, "Au 5d": 0.11, "Al 3p": 0.21}}, "ground_state": {"method": "r²SCAN", "program": "our DFT code", "energy_above_hull_meV_per_atom": 81, "magnetic_order": "none"}, "notes_on_the_results": {"notes": ["Within 1.5 eV of the Fermi level the density of states, per eV and atom and averaged over about 0.1 eV, is highest (0.62) at −0.90 eV. Within 1.5 eV of the Fermi level it is lowest (0.32) at the upper end of that range.", "The remaining notes are on the crystal's structure and ground state.", "Another structure of this formula, one from Alexandria in space group Cmcm, lies 76 meV per atom below the crystal."]}, "run_times": {"this_property": ["Our DFT code, r²SCAN single point with density of states (4 atoms, 9×9×9 k-mesh, 16×16×16 k-mesh for the density of states): 22 s on 4 vCPUs (Intel Xeon)."]}}